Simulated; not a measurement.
{"series": "Films of Ta3B4 (space group Immm) with diffuse faces", "what_changes": "the face and the current's direction", "about": "These values are gathered from the members' own records, and the series may have further members that aren't given here. A pair of members is compared in the methods that have both. The methods disagree on it if two put it in opposite orders, each by more than any stated margin, and it's otherwise too close to tell if one is within that margin. Signs are counted likewise. A percentage is null where the mean size is within the margin. Agreement between methods doesn't show that they're right.", "quantities": [{"quantity": "the resistivity at 10 nm and 295 K, in µΩ cm", "methods_and_checks": ["Plane-wave PAW DFT, on perfect crystals, each at its functional's own 0 K lattice. Each film or square line is a flawless single crystal at 295 K, with the bulk's bands, and with walls that are assumed to scatter every electron diffusely. Grain boundaries, liners, surface states and confinement are left out, so the narrowest widths only show that model's limit. It's solved in the relaxation-time approximation, in which each state takes the transport time of the nearest patch of the Fermi surface in the bulk's full Boltzmann solution for scattering by phonons. A mean is over 192 evenly spread orientations, as for long grains in series. This model passed its lab check on elemental metals' films. With diffuse faces the main method differed from 16 measured rises in resistivity of thin single-crystal films, of 6 elemental metals and nearly all from one laboratory, by 39% on average (12 too low), where our limit for passing is 50%, and gave about half of the one magnet's. It differed from 12 less certain values by a factor of 1.5 on average. An earlier study of this model missed a stricter limit on more films. Lines are unchecked. No compound has a firm check. The indices count a conventional cell whose a, b and c are 3.13, 3.29 and 14.00 Å."], "members": [{"member": "(001), with the current along [100]", "r²SCAN": 10.6, "PBEsol": 10.2, "RPBE": 11.4}, {"member": "(001), with the current at right angles to [100]", "r²SCAN": 14.5, "PBEsol": 13.6, "RPBE": 15.4}, {"member": "(100), with the current along [010]", "r²SCAN": 17.6, "PBEsol": 16.8, "RPBE": 18.5}, {"member": "(100), with the current at right angles to [010]", "r²SCAN": 17.4, "PBEsol": 16.5, "RPBE": 18.3}, {"member": "(010), with the current along [100]", "r²SCAN": 12.6, "PBEsol": 12.3, "RPBE": 13.5}, {"member": "(010), with the current at right angles to [100]", "r²SCAN": 17.5, "PBEsol": 16.6, "RPBE": 18.4}, {"member": "(110), with the current along [1-10]", "r²SCAN": 12.8, "PBEsol": 12.0, "RPBE": 13.5}, {"member": "(110), with the current at right angles to [1-10]", "r²SCAN": 17.0, "PBEsol": 16.0, "RPBE": 17.9}, {"member": "(101), with the current along [010]", "r²SCAN": 17.4, "PBEsol": 16.6, "RPBE": 18.3}, {"member": "(101), with the current at right angles to [010]", "r²SCAN": 17.3, "PBEsol": 16.4, "RPBE": 18.2}, {"member": "(011), with the current along [100]", "r²SCAN": 12.6, "PBEsol": 12.2, "RPBE": 13.4}, {"member": "(011), with the current at right angles to [100]", "r²SCAN": 17.4, "PBEsol": 16.4, "RPBE": 18.3}, {"member": "(111), with the current along [1-10]", "r²SCAN": 12.8, "PBEsol": 12.0, "RPBE": 13.5}, {"member": "(111), with the current at right angles to [1-10]", "r²SCAN": 17.1, "PBEsol": 16.1, "RPBE": 18.0}], "agreement": {"margin": 0.1, "all methods": {"on_each_member's_sign": {"agree": 14, "disagree": 0}, "on_each_pair's_order": {"agree": 74, "disagree": 4, "too_close_to_tell": 13}}, "PBEsol against r²SCAN": {"on_each_member's_sign": {"agree": 14, "disagree": 0}, "on_each_pair's_order": {"agree": 74, "disagree": 4, "too_close_to_tell": 13}, "mean_difference": -0.779, "mean_absolute_difference_as_percent_of_the_mean_size": 5.1, "mean_absolute_difference_in_changes_between_members_as_percent_of_their_mean_size": 9.0}, "RPBE against r²SCAN": {"on_each_member's_sign": {"agree": 14, "disagree": 0}, "on_each_pair's_order": {"agree": 74, "disagree": 0, "too_close_to_tell": 17}, "mean_difference": 0.857, "mean_absolute_difference_as_percent_of_the_mean_size": 5.6, "mean_absolute_difference_in_changes_between_members_as_percent_of_their_mean_size": 2.5}}}]}